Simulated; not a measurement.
{"formula": "Al2O3", "space_group": "R-3c", "property": "point defect", "of": {"defect": "interstitial H"}, "method": {"name": "HSE06 supercell at one k-point, with the atoms relaxed from where r²SCAN left them after a search in PBEsol, and corrected for its size, with r²SCAN's changes of energy in a larger supercell of 190 atoms", "program": "VASP 6.6.1, with our DFT code for the band gap and the permittivities, and pydefect 0.10.1 for the correction", "known_error": "Hydrogen's levels were 0.09 eV from measured ones on average in eight semiconductors, though in wide gaps it came out deep where a shallow state is also seen; those tests had no larger supercell and no relaxation in the hybrid."}, "notes": ["Charges from +1 to −1 were calculated, in a supercell of 80 atoms whose images lie 9.5 Å apart. There, at one mean-value k-point, away from Γ, VASP relaxed eleven defect structures with PBEsol, and then, with r²SCAN, the best at each charge that the defect held. A relaxation stops, often at its first step in the second functional, once it is predicted to gain under 4 meV more in the first or 8 meV in the second, and that gain is counted. One that runs out of steps may have up to 50 meV left. The size correction (after Kumagai and Oba) uses a static permittivity of 9.3 to 11.3 by axis.", "Only the nearest neighbours are listed, so longer bonds may be left out.", "The remaining notes are on the crystal's structure and ground state.", "The gap in r²SCAN is typically 20 to 30% too narrow, by our tests."], "caution": "Some of these results are doubtful; see the notes after them.", "values": {"host_band_gap_eV": 8.09, "stable_charges": [1, -1], "transition_levels": [{"charges": "+1/-1", "above_valence_band_eV": 5.5, "below_conduction_band_eV": 2.6}]}, "structure": {"cell": {"a": 4.759, "c": 12.995}, "sites": [["Al", "12c", 0, 0, 0.1481], ["O", "18e", 0.3064, 0, 0.25]], "relaxed_in": "r²SCAN", "starting_structure": "a measured one from the Crystallography Open Database"}, "ground_state": {"method": "r²SCAN", "program": "our DFT code", "energy_above_hull_meV_per_atom": 0, "magnetic_order": "none"}, "notes_on_the_results": {"notes": ["VASP then relaxed the perfect cell and three of the defect's structures in HSE06, on the same lattice. The perfect cell's atoms hardly moved. The valence-band top is the perfect cell's highest level, moved by r²SCAN's step from its k-point to the true top, and the gap of 8.1 eV is HSE06's by our DFT code.", "With r²SCAN, VASP also relaxed the states that are stable or nearly so in a larger supercell, of 190 atoms whose images lie 12.7 Å apart, and corrected them likewise. That changed their energies by 0.00 eV at +1, 0.00 eV at 0 and −0.01 eV at −1. HSE06 wasn't run in that cell, and its energies at those charges are given the same changes.", "As the Fermi level rises through the gap, the defect's charge goes from +1 to −1. (+1/−1) lies 5.50 eV above the valence-band top and 2.60 eV below the conduction-band bottom. It takes more than one electron at once (negative U), and there the charge 0 lies 0.55 eV higher.", "Counting from the valence-band top, the study from r²SCAN's energies, in the same gap, has (+1/−1) at 5.51 eV.", "At a charge of +1, it has 1 O at 1.01 Å. At a charge of −1, it has 2 Al at 1.66 Å.", "The defect's own relaxation in HSE06 gained 0.02 eV at +1, 0.00 eV at 0 and 0.01 eV at −1.", "From H₂ gas at 1000 K and 1 bar, whatever else that would form, H⁺ costs −1.59 eV with the Fermi level at the valence-band top.", "HSE06 often makes so wide a gap too narrow, by a few tenths of an eV or, in the widest, by over 2 eV, so levels may lie further from one edge or both than is given, and one just inside the true gap may be missed."]}, "run_times": {"this_property": ["Our DFT code, r²SCAN single point (10 atoms, 100 k-points): 6 s on 4 vCPUs (Intel Xeon).", "Our DFT code, HSE06 single point with band energies (10 atoms, 4×4×4 k-mesh, bands at 1 k-point): 9 s on 16 vCPUs (AMD EPYC).", "Our DFT code, r²SCAN single point with band energies (10 atoms, 6×6×6 k-mesh, bands at 4 k-points): 5 s on 4 vCPUs (Intel Xeon).", "Our DFT code, r²SCAN DFPT Γ-point phonons, permittivity and Born charges with their ground state (10 atoms, 100 k-points, 100-point k-mesh for the density and further k-points of its own for the field's response): 9 s on 16 vCPUs (AMD EPYC).", "pydefect, finite-size charge corrections, 15 runs: 2 to 3 s each on 4 vCPUs (AMD EPYC), summing to 33 s.", "Its runs, timed or not, include those on the perfect crystal, and the semilocal search for the defect's structures."]}}